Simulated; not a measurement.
{"material": "Two layers of H-MoTe₂, parallel, at +4% biaxial strain", "series": ["Two layers of H-MoTe₂, parallel: the biaxial strain changes"], "method": "Plane-wave PAW DFT in VASP, with static nuclei and a dipole correction, for a free-standing stack. It's relaxed in r²SCAN+rVV10 at 380 eV and 12×12 k-points, and again in each of rev-vdW-DF2, optB86b-vdW and LDA, on that method's own lattice. The lattice is the lone layer's, with the stated strain (positive is tensile). HSE06-D3(BJ) gives single points on the r²SCAN+rVV10 structures, at 350 eV and 9×9 k-points. Levels are generalised Kohn–Sham ones, on the mesh and the lines of symmetry, or for HSE06 on its mesh and at the main method's edges and valleys. Spin–orbit coupling is left out unless it's named, and starts with spin were tried in r²SCAN+rVV10. Each layer's type of structure is assumed, and it may never have been made in that form. The whole upper layer is shifted along the cell's long diagonal, and at each shift only its mean place in the plane is held. Each stacking keeps its symmetry, which in the hollows is threefold. Barriers and stresses are read from a Fourier series through those energies and slopes. Real bilayers switch by moving their walls, so the barrier gives no coercive field. The FFT grids are set by hand, so that compared runs share them, and VASP warns wherever one is under its accurate size.", "definitions": "In the eclipsed stacking the facing anions lie over each other, and the hollow ones are a third and two thirds of the cell's long diagonal from it. A stacking's letters are its planes' sites from the bottom, with capitals for the anions and a space between layers. Two layers are parallel if the sites run the same way from the first plane of each to its second. The binding energy is against the layers alone on the same lattice, per area of one interface, and a spacing is between the facing planes of atoms. The potential's step is the electrostatic potential in the vacuum above less that below, and so is positive where the dipole points up. An electron's vacuum level is that much higher below than above. The polarisation is the dipole per area, which is ε₀ times the step. The moved electrons are those that cross the middle of a gap as the layers are put together.", "known_errors": ["Against measurements, r²SCAN+rVV10's mean absolute error, as a share of their mean, is 16% for the steps of BN's and four dichalcogenides' parallel stacks of 2 to 6 layers (chiefly Wang et al., arXiv:2108.07659, and Cao et al., arXiv:2407.20303; 14 values, mostly too low; 18% in changes between like cases, with 13 of 16 the right way; mark met); 2.8% for a BN bilayer's steps up to 1.7 GPa (arXiv:2609.30491; 5 values, mostly too high; 13% in changes between like cases, with 10 of 10 the right way; mark met); 6% for the splittings at K between the layers of WSe₂ (2 values; 36% in changes between like cases, with 1 of 1 the right way; mark met); 7% for bilayers' shear modes (10 values, mostly too low; 29% in changes between like cases, with 4 of 4 the right way; mark met); 6% for their breathing modes (7 values, mostly too low; 48% in changes between like cases, with 5 of 5 the right way; mark met); 51% for a shear wall's width in WS₂ (Weston et al., arXiv:1911.12664, who don't define it; 1 value, too high; mark missed); 0.3% for hexagonal layers' lattice constants, against their bulk crystals' (11 values, mostly too high; 2.2% in changes between like cases, with 53 of 53 the right way; mark met); 1.6% for the distances between layers' middles, against their bulk crystals' (13 values, mostly too high; 3.4% in changes between like cases, with 67 of 67 the right way; mark met). The marks are our own, and were set beforehand.", "Barriers and binding energies weren't checked against measurements. In an early sample of these bilayers, the bridge's energy differs from the RPA's by 6% (40 cases, and 30% at worst) in r²SCAN+rVV10, and by 77% (40 cases, mostly above, and 124% at worst) in HSE06-D3(BJ). Neither the RPA nor HSE06-D3(BJ) has its own spacings, on which that energy depends steeply.", "The LDA has no long-range dispersion. Its binding energies in an early sample of bilayers differ from r²SCAN+rVV10's by 34% (144 cases, mostly below, and 50% at worst).", "In an early sample, Quantum ESPRESSO differs from VASP by 7% (47 cases, mostly below, and at worst −9.9 against +1.9 mV) in the step, and 11% (56 cases, mostly below, and 18% at worst) in the bridge's energy. Each such percentage is the sum of the differences' sizes over the sum of the values'. A later case can differ by more than the sample's worst.", "A Janus layer's own step differs between the codes through Quantum ESPRESSO's potentials, which were made for PBE. In one MoSSe layer its step is 11% under VASP's with PseudoDojo's and 5% over with SG15's, while harder potentials move VASP's by under 2%.", "Band edges and gaps weren't checked against measurements. These methods' gaps, HSE06's included, are usually under a free layer's quasiparticle gap."], "layers_from_the_bottom": [{"layer": "H-MoTe₂", "structure": "trigonal prismatic (H)", "r²SCAN+rVV10": {"own_lattice_constant_A": 3.536, "strain_percent": 4.0, "size_of_its_own_step_V": 0.0}}], "symmetry": "The two hollow stackings are each other's mirror images, with the same energy and opposite dipoles. So only the first is listed, and the bridge and the eclipsed stacking have no vertical dipole.", "lattice_constant_A": {"r²SCAN+rVV10": 3.678, "rev-vdW-DF2": 3.664, "optB86b-vdW": 3.659, "LDA": 3.603}, "binding_energy_in_the_lower_hollow_meV_per_A2": {"r²SCAN+rVV10": 20.54, "LDA": 15.0}, "stackings": {"first hollow": {"sites": "AbA BcB", "spacing_A": {"r²SCAN+rVV10": 3.463, "rev-vdW-DF2": 3.33, "optB86b-vdW": 3.334, "LDA": 3.202}, "potential's_step_mV": {"r²SCAN+rVV10": -70.4, "rev-vdW-DF2": -76.9, "optB86b-vdW": -75.8, "LDA": -94.3, "HSE06-D3(BJ)": -70.3}, "upward_force_left_on_the_upper_layer_eV_per_A_per_cell": {"HSE06-D3(BJ)": -0.201}, "electrons_moved_up_1e12_per_cm2": {"r²SCAN+rVV10": [2.26]}, "rise_of_the_mean_potential_at_the_atoms_between_the_layers_mV": {"r²SCAN+rVV10": -68.4, "rev-vdW-DF2": -74.7, "rev-vdW-DF2 with spin–orbit coupling": -74.9, "optB86b-vdW": -73.5, "LDA": -90.8, "HSE06": -68.7}, "shear_mode_of_rigid_layers_per_cm": {"r²SCAN+rVV10": 15.6, "optB86b-vdW": 17.3, "LDA": 19.9}, "breathing_mode_of_rigid_layers_per_cm": {"r²SCAN+rVV10": 24.0, "rev-vdW-DF2": 25.7, "optB86b-vdW": 25.5, "LDA": 27.5}, "gap_eV": {"r²SCAN+rVV10": 0.401, "LDA": 0.27, "HSE06": 0.694}, "valence_and_conduction_edges_against_the_vacuum_above_eV": {"r²SCAN+rVV10": [-4.86, -4.459], "LDA": [-4.76, -4.491], "HSE06": [-5.007, -4.312]}, "their_places": {"r²SCAN+rVV10": ["Γ, with 46% and 54% on the layers from the bottom", "K, with 100% and 0% on the layers from the bottom"], "rev-vdW-DF2 with spin–orbit coupling": ["Γ, with 46% and 54% on the layers from the bottom", "K, with 100% and 0% on the layers from the bottom"], "HSE06": ["Γ, with 46% and 54% on the layers from the bottom", "K, with 100% and 0% on the layers from the bottom"]}, "splitting_of_the_top_two_filled_levels_at_K_meV": {"r²SCAN+rVV10": 77.0, "rev-vdW-DF2": 88.0, "rev-vdW-DF2 with spin–orbit coupling": 91.0, "optB86b-vdW": 87.0, "LDA": 112.0, "HSE06": 78.0}}, "bridge": {"sites": "midway between the hollows", "energy_over_the_first_hollow_meV_per_cell": {"r²SCAN+rVV10": 22.85, "LDA": 33.9, "HSE06-D3(BJ)": 48.12}, "spacing_A": {"r²SCAN+rVV10": 3.61, "LDA": 3.394}, "upward_force_left_on_the_upper_layer_eV_per_A_per_cell": {"HSE06-D3(BJ)": -0.177}}, "eclipsed": {"sites": "AbA AbA", "energy_over_the_first_hollow_meV_per_cell": {"r²SCAN+rVV10": 98.84, "LDA": 113.08, "HSE06-D3(BJ)": 205.9}, "spacing_A": {"r²SCAN+rVV10": 4.262, "rev-vdW-DF2": 4.161, "optB86b-vdW": 4.162, "LDA": 4.175}, "upward_force_left_on_the_upper_layer_eV_per_A_per_cell": {"HSE06-D3(BJ)": -0.123}}}, "sliding_between_the_hollows": {"change_in_the_step_from_the_first_to_the_second_mV": {"r²SCAN+rVV10": 140.8, "rev-vdW-DF2": 153.8, "optB86b-vdW": 151.6, "LDA": 188.5, "HSE06-D3(BJ)": 140.6}, "half_the_change_in_polarisation_pC_per_m": {"r²SCAN+rVV10": 0.623, "rev-vdW-DF2": 0.681, "optB86b-vdW": 0.671, "LDA": 0.835, "HSE06-D3(BJ)": 0.622}, "methods_agree_on_that_change's_sign": "yes", "barrier_from_the_lower_hollow_meV_per_cell": {"r²SCAN+rVV10": 22.85, "LDA": 33.9}, "barrier_from_the_lower_hollow_meV_per_A2": {"r²SCAN+rVV10": 1.951, "LDA": 3.015}, "largest_shear_stress_out_of_the_lower_hollow_MPa": {"r²SCAN+rVV10": 465.0, "LDA": 743.0}}, "lone_wall_between_opposite_domains": {"model": "These are worked out from each method's sliding curve and the layer's stiffness, by the continuum Frenkel–Kontorova model of two flat sheets that share the strain, and not from a cell with a wall in it. A shear wall runs along the slip, and a tensile one across it. The width is the slip over its steepest gradient.", "layer's_C11_and_C12_N_per_m": {"r²SCAN+rVV10": [68.8, 17.7], "rev-vdW-DF2": [65.5, 16.2], "optB86b-vdW": [66.0, 16.3], "LDA": [70.8, 17.0]}, "shear_wall's_energy_eV_per_nm": {"r²SCAN+rVV10": 0.794, "optB86b-vdW": 0.859, "LDA": 0.998}, "shear_wall's_width_nm": {"r²SCAN+rVV10": 3.04, "optB86b-vdW": 2.7, "LDA": 2.45}, "tensile_wall's_energy_eV_per_nm": {"r²SCAN+rVV10": 1.302, "optB86b-vdW": 1.401, "LDA": 1.62}, "tensile_wall's_width_nm": {"r²SCAN+rVV10": 4.98, "optB86b-vdW": 4.41, "LDA": 3.98}}, "r²SCAN+rVV10_along_the_long_diagonal": {"shift_from_the_eclipsed_stacking_A": [0.0, 1.062, 2.123, 2.654, 3.185], "energy_meV_per_cell": [98.84, 64.89, 0.0, 13.13, 22.85], "spacing_A": [4.262, 3.937, 3.463, 3.549, 3.61], "potential's_step_mV": [0.0, -11.2, -70.4, -44.6, 0.0]}, "r²SCAN+rVV10_structure_in_the_first_hollow": {"cell_A": [[3.1849, -1.8388, 0.0], [3.1849, 1.8388, 0.0], [0.0, 0.0, 25.0]], "fractional_positions": {"Te": "0.0000 0.0000 0.2908; 0.0000 0.0000 0.4308; 0.3333 0.3333 0.5693; 0.3333 0.3333 0.7092", "Mo": "0.3333 0.3333 0.3607; 0.6667 0.6667 0.6392"}}, "run_times": ["r²SCAN+rVV10 relaxation in VASP, 8 runs (3 to 6 atoms): 48 to 308 s each on 8 vCPUs (AMD EPYC, Intel Xeon).", "r²SCAN+rVV10 relaxation in VASP, 4 runs (6 atoms): 361 to 392 s each on 16 vCPUs (AMD EPYC, Intel Xeon).", "r²SCAN+rVV10 single point and bands in VASP (6 atoms): 114 s on 16 vCPUs (AMD EPYC).", "r²SCAN+rVV10 single points in VASP (6 atoms): 901 s on 8 vCPUs (AMD EPYC).", "rev-vdW-DF2 relaxation in VASP, 10 runs (3 to 6 atoms): 31 to 759 s each on 8 vCPUs (AMD EPYC).", "rev-vdW-DF2 single point and bands in VASP (6 atoms): 99 s on 8 vCPUs (AMD EPYC).", "rev-vdW-DF2 single point and bands with spin–orbit coupling in VASP (6 atoms): 276 s on 16 vCPUs (AMD EPYC).", "rev-vdW-DF2 single points in VASP (6 atoms): 314 s on 8 vCPUs (AMD EPYC).", "optB86b-vdW relaxation in VASP, 10 runs (3 to 6 atoms): 24 to 271 s each on 8 vCPUs (AMD EPYC, Intel Xeon).", "optB86b-vdW single point and bands in VASP (6 atoms): 175 s on 8 vCPUs (AMD EPYC).", "optB86b-vdW single points in VASP (6 atoms): 243 s on 8 vCPUs (AMD EPYC).", "LDA relaxation in VASP, 10 runs (3 to 6 atoms): 14 to 272 s each on 8 vCPUs (AMD EPYC, Intel Xeon).", "LDA single point and bands in VASP (6 atoms): 135 s on 8 vCPUs (AMD EPYC).", "LDA single points in VASP (6 atoms): 232 s on 8 vCPUs (AMD EPYC).", "HSE06-D3(BJ) single point in VASP, 3 runs (6 atoms): 1,179 to 2,530 s each on 32 vCPUs (AMD EPYC).", "r²SCAN+rVV10 single points with spin in VASP (6 atoms): 638 s on 8 vCPUs (AMD EPYC).", "r²SCAN+rVV10 single points of the layers, together and alone, in VASP (6 atoms): 249 s on 8 vCPUs (Intel Xeon)."]}